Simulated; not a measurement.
{"formula": "Ca5Sn2Te2", "space_group": "Cmce", "property": "relaxed structure and formation energy", "method": {"name": "r²SCAN+rVV10", "program": "dft"}, "notes": ["A learned potential took the relaxation's first steps, and DFT finished it. No distortion of lower symmetry was looked for, except any that an order of spins or orbitals brings, so the crystal may be unstable against one.", "The values with spin–orbit coupling rest on a further run, with no atom moved. All the others leave it out.", "The hull is built from a list of measured and predicted phases of these elements, in the same method. Most of those were relaxed by a learned potential and then loosely by DFT, which in a few left the potential's cell as it was.", "A label such as Ca1 counts that element's sites, in the structure's order.", "The formation energy is relative to fcc Ca, grey Sn and trigonal Te.", "Our list of phases has no other structure of this formula, so none was compared.", "Without spin–orbit coupling, a narrow gap in r²SCAN+rVV10 of a compound of Sb, Te, Hg or Tl can be too wide as well as too narrow."], "structure": {"cell": {"a": 16.113, "b": 8.214, "c": 8.233}, "sites": [["Ca", "4a", 0, 0, 0], ["Ca", "16g", 0.1347, 0.1693, 0.3333], ["Sn", "8f", 0, 0.1264, 0.6263], ["Te", "8d", 0.2057, 0, 0]], "relaxed_in": "r²SCAN+rVV10", "before_relaxation": {"source": "a guess, made by putting other elements into another crystal's structure, and relaxing or resizing it with learned potentials", "space_group": "Cmce", "cell": {"a": 16.095, "b": 8.292, "c": 8.305}, "sites": [["Ca", "4a", 0, 0, 0], ["Ca", "16g", 0.1344, 0.1685, 0.3342], ["Sn", "8f", 0, 0.1269, 0.6269], ["Te", "8d", 0.2053, 0, 0]]}}, "values": {"formation_energy_eV_per_atom": -1.311, "energy_above_hull_meV_per_atom": 0, "cohesive_energy_eV_per_atom": 3.87, "band_gap_eV": 1.04, "gap_is_direct": false, "least_direct_gap_eV": 1.15, "density_g_per_cm3": 4.22, "volume_Å3_per_atom": 30.27, "magnetic_order": "none", "formation_energy_with_spin_orbit_eV_per_atom": -1.308, "band_gap_with_spin_orbit_eV": 1.03, "least_direct_gap_with_spin_orbit_eV": 1.13, "dimensions_of_bonding": 3, "is_polar": false, "nearest_neighbours_Å": {"Sn–Sn": 2.94, "Ca–Sn": 3.23, "Ca–Te": 3.23}, "neighbours": {"Ca1": "4 Sn (2 at 3.24 and 2 at 3.25 Å), 2 Te at 3.31 Å and 8 Ca (4 at 3.74 and 4 at 3.77 Å)", "Ca2": "3 Te (1 at 3.23, 1 at 3.25 and 1 at 3.28 Å), 3 Sn (1 at 3.23, 1 at 3.26 and 1 at 3.27 Å) and 2 Ca at 3.74 and 3.77 Å", "Sn": "1 Sn at 2.94 Å and 8 Ca at 3.23 to 3.27 Å", "Te": "7 Ca at 3.23 to 3.31 Å"}, "lowest_mixture_of_other_formulas": [{"formula": "Ca31Sn20", "space_group": "I4/mcm", "share_of_atoms": 0.515, "formation_energy_eV_per_atom": -0.78}, {"formula": "CaTe", "space_group": "Fm-3m", "share_of_atoms": 0.444, "formation_energy_eV_per_atom": -1.927, "structure_is_from": "the Materials Project"}, {"formula": "CaSn", "space_group": "Cmcm", "share_of_atoms": 0.04, "formation_energy_eV_per_atom": -0.772, "structure_is_from": "the Materials Project"}], "energy_above_that_mixture_meV_per_atom": -22}, "notes_on_the_results": {"notes": ["Through its 2 Te, Ca1 shares corners with 12 Ca (Ca–Te–Ca 69 to 143°). Through its 3 Te, Ca2 shares edges with 2 Ca, and corners with 14 Ca (Ca–Te–Ca 69 to 145°). That count leaves out Sn.", "The relaxed crystal is itself among the listed phases, one built by analogy with a form of Pr₅Sn₂Te₂.", "No moments survive from a start with parallel spins.", "The band gap is indirect, from the zone-boundary point k = (1, 0, 0) to the zone-boundary point k = (0, 0, 0.5). The least direct gap lies at Γ. Here k is in the reciprocal axes of the conventional cell."], "on_the_method": {"known_error": "On compounds with a large volume per atom in our tests, it missed measured formation enthalpies by 0.06 eV per atom and volumes by 1.7% on average. Its competing phases and elements may have used any of our builds. Put on one zero, their energies agreed within 0.13 meV per atom in nine of ten, but about one magnetic run in fifty ended in another state."}}, "run_times": {"relaxation_and_ground_state": ["The learned potential PET-MAD, first guess at the structure, which DFT may not use (18 atoms): 11 s on 4 vCPUs (Intel Xeon).", "r²SCAN+rVV10 single point, 2 runs (18 atoms): 8 s (3×3×3 k-mesh, spin-polarised) and 12 s (90 k-points) on 16 vCPUs (AMD EPYC).", "r²SCAN+rVV10 single point (18 atoms, 3×3×3 k-mesh): 11 s on 4 vCPUs (AMD EPYC).", "r²SCAN+rVV10 relaxation (18 atoms, 3×3×3 k-mesh, 5 steps): 9 s on 16 vCPUs (AMD EPYC).", "r²SCAN+rVV10 single point with band energies, 6 runs (18 atoms, 3×3×3 k-mesh): from 8 s (bands at 11 k-points) to 24 s (bands at 55 k-points) on 16 vCPUs (AMD EPYC), summing to 92 s.", "r²SCAN+rVV10+SOC single point with band energies (18 atoms, 3×3×3 k-mesh, bands at 13 k-points): 23 s on 16 vCPUs (AMD EPYC).", "Together these used 40 vCPU-minutes."]}}